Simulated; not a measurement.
{"formula": "Ag6ZnF12", "space_group": "R-3", "property": "lattice thermal conductivity", "of": {"temperature_K": 600}, "method": {"name": "the phonons' Boltzmann equation with three-phonon, four-phonon and isotope scattering but none by electrons or spins, and wave-like tunnelling between branches, on forces from r²SCAN", "program": "The DFT code, phono3py 4.13 and FourPhonon 1.3, with our own scripts for the force constants", "known_error": "In our tests near 300 K, some in PBEsol, crystals that were too anharmonic for this method or had imaginary modes came out at 0.3 to 4 times the measured value."}, "notes": ["The crystal is taken as perfectly ordered, and any mixing of its elements on one kind of site, as in a solid solution, would usually lower the conductivity, and greatly if their masses differ widely.", "An element's sites are numbered in the order in which the structure lists them.", "The supercells' electrons are smeared by 0.2 eV, which weakens any anomaly that comes from the Fermi surface.", "Wavevectors q are in the reciprocal axes of the conventional cell.", "The remaining notes are on the crystal's structure and ground state.", "Without a U, r²SCAN can turn an insulating oxide or halide with moments into a metal.", "r²SCAN can give a metal moments that are too large, or that the real one lacks, and can choose the wrong order."], "caution": "Some of these results are doubtful; see the notes after them.", "values": {"conductivity_W_per_m_K": null}, "structure": {"cell": {"a": 10.129, "c": 9.11}, "sites": [["Ag", "18f", 0.0535, 0.2564, 0.6562], ["Zn", "3a", 0, 0, 0], ["F", "18f", 0.0196, 0.2379, 0.4088], ["F", "18f", 0.0432, 0.1853, 0.8817]], "relaxed_in": "r²SCAN", "starting_structure": "a calculated one from the Alexandria database"}, "ground_state": {"method": "r²SCAN", "program": "dft", "energy_above_hull_meV_per_atom": 18, "magnetic_order": "ferromagnetic"}, "notes_on_the_results": {"notes": ["The conductivity isn't settled, since in displacements as large as thermal motion's at 600 K the cubic forces are 41.4% of the harmonic ones, and we trust force constants of the lattice at rest only up to 30%. The fitted force constants give no imaginary phonon.", "Its phonons' widths are on average 38.2% of their frequencies, counting none as over 100%, where we trust this perturbation theory only up to 8%. Without four-phonon scattering, whose calculated rates are unsure once they are so high, the mean width would be 25.1%. The solution itself came to 0.69 W/(m K), as a mean over directions. That and the figures below may be far off, and count as no values. In our tests, crystals that were too anharmonic mostly came out at 0.4 to 0.9 times their measured conductivities, but CuI at 4 times. The force constants were fitted to the forces in 74 randomly displaced supercells, without the long-range forces of Born charges, which need a gap.", "By direction, the solution came to 0.62 W/(m K) in the plane of a and b, and 0.84 along c.", "The forces are those of the ferromagnetic state that was calculated, at 0 K. Heat that the spins carry is left out, and so is their scattering of phonons. That scattering would lower the lattice's part, above all where the spins are disordered. In r²SCAN the crystal has no gap, or one of under 0.1 eV. Heat that electrons carry, which is most of a good metal's, is left out, and so is their scattering of phonons. In our test, InAs, InSb and black phosphorus, whose calculated gaps are under 0.1 eV, came within 13% of their measured conductivities. Cu, TiC and θ-TaN came within 15% of the lattice's part in published calculations that have that scattering, but W was 4 times as high. Al was about 2 to 3.5 times as high as published even without it. TiN, HfN, TaC and NbC, which were checked for their high values, were 4 to 9 times as high as published lattice parts.", "The heat capacity is 2.85 MJ/(m³ K). In displacements as large as classical thermal motion's, the cubic forces are 41% of the harmonic ones. The strongest bonds set that figure, which says little of a loosely held atom. Over all the modes, most of which carry little heat, the phonons' widths are on average 38.2% of their frequencies, and would be 25.1% without four-phonon scattering. Four-phonon collisions make 32% of the scattering of those that carry the heat.", "Half of the heat is carried by phonons below 30 cm⁻¹, and nine tenths below 142, in a spectrum that reaches 456 and whose widest gap runs from 406 to 453. Half is carried by free paths of over 2.3 nm, in modes that hold 0.53% of the heat capacity. Half is carried by phonons that are faster than 1.5 km/s, and half by those that live longer than 1.4 ps. These medians follow whichever modes still carry the heat, so more scattering can raise them.", "By frequency, in steps of 25 cm⁻¹ from zero, the shares of the heat are 37, 36, 6, 7, 3, 2, 2, 2 and 2%, with 4% above 225. By branch, counted from the lowest at each wavevector, the first 6 carry 29, 29, 14, 1, 1 and 1%, and the other 51 together 24%.", "These are the 8 modes with the largest shares of the heat on this mesh of 375 wavevectors, each with its number of equivalent wavevectors, its frequency, speed and lifetime, and their joint share: branch 1 at q = (1/5, 0, 0), ×6, 12 cm⁻¹, 1.5 km/s, 13 ps, 8.8%; branch 2 at q = (1/5, 0, 0), ×6, 14 cm⁻¹, 1.9 km/s, 6.2 ps, 6.4%; branch 3 at q = (1/5, 0, 0), ×6, 28 cm⁻¹, 3.5 km/s, 1.5 ps, 5.2%; branch 1 at q = (1/5, 0, 1/5), ×6, 17 cm⁻¹, 1.6 km/s, 4.9 ps, 3.3%; branch 3 at q = (0, 0, 1/5), ×2, 35 cm⁻¹, 4.6 km/s, 1.4 ps, 3.1%; branch 2 at q = (0, 1/5, 1/5), ×6, 20 cm⁻¹, 1.9 km/s, 2.8 ps, 2.5%; branch 2 at q = (1/5, 0, 1/5), ×6, 20 cm⁻¹, 1.9 km/s, 2.7 ps, 2.5%; branch 3 at q = (0, 1/5, 1/5), ×6, 43 cm⁻¹, 3.8 km/s, 0.62 ps, 2.3%. The modes nearest Γ also stand for the longer waves that the mesh misses, so their shares, and those of the lowest frequencies, depend on the mesh. The four-phonon rates are sampled at random, so the lifetime and share of a mode that is scattered mostly that way can be far off.", "It would be 12% higher without four-phonon scattering, the same with one isotope of each element, and the same by relaxation times. Tunnelling between modes gives 78% of it, or 0.54 W/(m K), which is left out of the shares of the heat above. Our own correction for the longest sound waves, which phono3py's mesh samples poorly, gives 4% of the conductivity. In grains of 100 nm, whose walls scatter every phonon, it is 0.68 W/(m K), or 99% as much. That includes 0.54 W/(m K) of tunnelling, which was calculated again with the walls' scattering added to the modes' widths. Of the heat in those grains, tunnelling aside, half is carried below 31 cm⁻¹ and nine tenths below 149, and the lowest three branches carry 71%. With tunnelling, the conductivity within such a grain is 0.61 W/(m K) along a, 0.61 along b and 0.83 along c. Tunnelling isn't calculated again for the mean values without four-phonon scattering and with one isotope of each element, but is held at 0.54 W/(m K).", "By the fitted force constants, the lowest optical mode at Γ is 50 cm⁻¹, moving the atoms mostly perpendicular to c, with 97% of its kinetic energy on Ag; and the lowest mode of the waves that double the cell, at q = (1/2, 0, 1/2), is 38 cm⁻¹, moving the atoms mostly perpendicular to c, with 86% of its kinetic energy on Ag and 14% on F (13% on F1). Under 40 cm⁻¹ the fit can be off by tens of cm⁻¹, and can hide a weak instability. A mode can be low because its atoms are heavy, so these shares needn't show which atom is held most loosely.", "At 600 K its phonons are strongly damped. Heat then also shifts their frequencies, which is left out, and can change the value by a third or more.", "A separate calculation of its harmonic spectrum, by frozen waves, found no imaginary mode at its own wavevectors."]}, "run_times": {"this_property": ["Drawing of randomly displaced supercells: 2 s on 4 vCPUs (Intel Xeon).", "r²SCAN single point, 78 runs (spin-polarised): from 32 s (57 atoms, 18 k-points) to 3.9 min (95 atoms, 36 k-points) on 16 vCPUs, summing to 2.0 h.", "phono3py and FourPhonon, phonon Boltzmann transport with three-phonon scattering and randomly sampled four-phonon processes, after a fit of force constants to given forces (19 atoms, 375 three-phonon q-points): 4.0 min on 16 vCPUs (AMD EPYC).", "Together these used 32 vCPU-hours."]}}